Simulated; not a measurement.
{"formula": "La2W2O7(TeO3)2", "space_group": "P-1", "property": "relaxed structure and formation energy", "method": {"name": "r²SCAN", "program": "our DFT code", "known_error": "On oxides and halides in our tests, it missed measured formation enthalpies by 0.07 eV per atom and volumes by 1% on average. Its competing phases and elements may have used any of our builds. Put on one zero, their energies agreed within 0.13 meV per atom in nine of ten, but about one magnetic run in fifty ended in another state."}, "notes": ["A learned potential took the relaxation's first steps, and DFT finished it. No distortion of lower symmetry was looked for, except any that an order of spins or orbitals brings, so the crystal may be unstable against one.", "The values with spin–orbit coupling rest on a further run, with no atom moved. All the others leave it out. In our tests on six compounds, our DFT code and VASP differed by 0.01 eV per atom on average in the coupling's effect on the formation energy.", "The hull is built from a list of measured and predicted phases of these elements, in the same method. Most of those were relaxed by a learned potential and then loosely by DFT, which in a few left the potential's cell as it was.", "In our tests the cohesive energies of 22 transition metals missed by 0.4 eV per atom on average, and a compound carries its elements' errors in proportion.", "A label such as La1 counts that element's sites, in the structure's order.", "Our list of phases has no other structure of this formula, so none was compared.", "In a wide-gap oxide of Ti, V, Nb, Ta, Mo or W, the gap in r²SCAN is typically 0 to 15% below the measured edge of absorption, by our tests."], "structure": {"cell": {"a": 6.778, "b": 6.968, "c": 11.739, "alpha": 90.23, "beta": 98.26, "gamma": 93.2}, "sites": [["La", "2i", 0.1368, 0.369, 0.3674], ["La", "2i", 0.2697, 0.8694, 0.8806], ["W", "2i", 0.2543, 0.8792, 0.1888], ["W", "2i", 0.3877, 0.3775, 0.7037], ["Te", "2i", 0.253, 0.3903, 0.0505], ["Te", "2i", 0.326, 0.8191, 0.5558], ["O", "2i", 0.0052, 0.1069, 0.848], ["O", "2i", 0.0807, 0.3201, 0.1555], ["O", "2i", 0.1183, 0.6565, 0.4849], ["O", "2i", 0.1597, 0.4673, 0.7265], ["O", "2i", 0.1794, 0.8617, 0.6758], ["O", "2i", 0.2286, 0.6641, 0.0495], ["O", "2i", 0.3041, 0.6521, 0.2794], ["O", "2i", 0.303, 0.0415, 0.3084], ["O", "2i", 0.3214, 0.2545, 0.57], ["O", "2i", 0.3419, 0.0362, 0.0729], ["O", "2i", 0.4202, 0.1775, 0.8044], ["O", "2i", 0.4837, 0.6149, 0.6221], ["O", "2i", 0.4954, 0.5902, 0.8543]], "relaxed_in": "r²SCAN", "before_relaxation": {"source": "a guess, made by putting other elements into another crystal's structure, and relaxing or resizing it with learned potentials", "space_group": "P-1", "cell": {"a": 6.741, "b": 6.984, "c": 11.753, "alpha": 90.35, "beta": 98.24, "gamma": 93.43}, "sites": [["La", "2i", 0.1354, 0.3676, 0.3685], ["La", "2i", 0.2678, 0.869, 0.8817], ["W", "2i", 0.2568, 0.8808, 0.1894], ["W", "2i", 0.3873, 0.3743, 0.7027], ["Te", "2i", 0.2531, 0.3914, 0.0508], ["Te", "2i", 0.3316, 0.8193, 0.5571], ["O", "2i", 0.0032, 0.1046, 0.8471], ["O", "2i", 0.08, 0.3196, 0.1569], ["O", "2i", 0.1198, 0.6568, 0.4845], ["O", "2i", 0.1582, 0.4638, 0.7242], ["O", "2i", 0.1818, 0.8592, 0.6773], ["O", "2i", 0.2267, 0.6655, 0.0495], ["O", "2i", 0.3038, 0.6526, 0.2782], ["O", "2i", 0.3086, 0.0418, 0.3093], ["O", "2i", 0.3236, 0.2498, 0.5694], ["O", "2i", 0.3444, 0.037, 0.0737], ["O", "2i", 0.4175, 0.1764, 0.8038], ["O", "2i", 0.4853, 0.6108, 0.6216], ["O", "2i", 0.4919, 0.587, 0.8547]]}}, "values": {"formation_energy_eV_per_atom": -2.431, "energy_above_hull_meV_per_atom": 0, "cohesive_energy_eV_per_atom": 5.87, "band_gap_eV": 3.69, "gap_is_direct": false, "least_direct_gap_eV": 3.81, "density_g_per_cm3": 6.72, "volume_Å3_per_atom": 14.42, "magnetic_order": "none", "formation_energy_with_spin_orbit_eV_per_atom": -2.42, "band_gap_with_spin_orbit_eV": 3.65, "least_direct_gap_with_spin_orbit_eV": 3.76, "dimensions_of_bonding": 3, "is_polar": false, "nearest_neighbours_Å": {"W–O": 1.75, "Te–O": 1.85, "La–O": 2.39}, "neighbours": {"La1": "9 O at 2.45 to 2.73 Å", "La2": "8 O at 2.39 to 2.66 Å [1 more O at 3.32 Å]", "W1": "6 O (4 at 1.76 to 1.93 and 2 at 2.20 to 2.25 Å) [WO₆ octahedron, uneven bonds, angles 72 to 109°]", "W2": "6 O at 1.75 to 2.31 Å [WO₆ octahedron, uneven bonds, angles 77 to 104°]", "Te1 and Te2": "3 O at 1.85 to 1.93 Å [TeO₃ trigonal pyramid]", "O1, O4, O8 and O9": "1 W at 1.75 to 1.78 Å and 1 La at 2.49 to 2.73 Å", "O2, O3 and O5": "1 Te at 1.85 to 1.87 Å and 2 La at 2.39 to 2.63 Å", "O6 and O12": "1 Te at 1.92 to 1.93 Å, 1 W at 2.04 to 2.20 Å (Te–O–W 127 to 132°) and 1 La at 2.49 to 2.55 Å", "O7": "2 W at 1.93 and 2.09 Å (106° apart) and 1 La at 2.52 Å", "O10": "1 W at 1.89 Å and 2 La at 2.51 and 2.66 Å", "O11": "2 W at 1.83 and 2.25 Å (103° apart) and 1 La at 2.55 Å", "O13": "1 Te at 1.90 Å, 1 W at 2.31 Å and 1 La at 2.59 Å"}, "shortest_distances_of_other_pairs_Å": {"W–W": 3.21, "La–W": 3.64, "La–La": 4.0}, "lowest_mixture_of_other_formulas": [{"formula": "La2WO4(TeO3)2", "space_group": "C2/c", "share_of_atoms": 0.789, "formation_energy_eV_per_atom": -2.443, "structure_is_by_analogy": true}, {"formula": "WO3", "space_group": "Pbcn", "share_of_atoms": 0.21, "formation_energy_eV_per_atom": -2.313, "structure_is_from": "the Materials Project"}], "energy_above_that_mixture_meV_per_atom": -15}, "notes_on_the_results": {"notes": ["Through its 9 O, La1 shares edges with 2 La, 1 W and 1 Te, and corners with 4 W and 3 Te. Through its 8 O, La2 shares edges with 2 La and 2 W, and corners with 3 W and 4 Te. Through its 6 O, W1 shares edges with 2 La and 1 W, and corners with 3 La and 1 Te. Through its 6 O, W2 shares edges with 1 La and 1 W, and corners with 4 La and 2 Te. Through its 3 O, Te1 shares corners with 4 La and 2 W. Through its 3 O, Te2 shares an edge with 1 La, and corners with 3 La and 1 W.", "The formation energy is relative to double hcp La, bcc W, trigonal Te and O₂ molecules.", "The relaxed crystal is itself among the listed phases, one built by analogy with a form of Nd₂W₂Te₂O₁₃.", "No moments survive from a start with parallel spins.", "The band gap is indirect, from the zone-boundary point k = (0, 0.5, −0.5) to the zone-boundary point k = (0.5, 0, 0). The least direct gap lies at a point near k = (0.11, 0, 0.33). Here k is in the reciprocal axes of the conventional cell."]}, "run_times": {"relaxation_and_ground_state": ["The learned potential PET-MAD, first guess at the structure, which DFT may not use (38 atoms): 16 s on 4 vCPUs (AMD EPYC).", "Our DFT code, r²SCAN single point, 2 runs (38 atoms): 23 s (24 k-points, spin-polarised) and 46 s (80 k-points) on 16 vCPUs (Intel Xeon).", "Our DFT code, r²SCAN single point (38 atoms, 12 k-points): 31 s on 4 vCPUs (Intel Xeon).", "Our DFT code, r²SCAN relaxation (38 atoms, 24 k-points, 8 steps): 41 s on 16 vCPUs (Intel Xeon).", "Our DFT code, r²SCAN single point with band energies, 2 runs (38 atoms, 24 k-points): 14 s (bands at 44 k-points) and 55 s (bands at 104 k-points) on 16 vCPUs.", "Our DFT code, r²SCAN+SOC single point with band energies (38 atoms, 12 k-points, bands at 14 k-points): 56 s on 16 vCPUs (Intel Xeon).", "Together these used 66 vCPU-minutes."]}}